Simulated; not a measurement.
{"series": "on several surfaces: first MgCp₂ binds at X–H and loses Cp as CpH; and in this step the grafted group loses Cp as CpH to another X–H", "what_changes": "the surface", "about": "These values are gathered from the members' own records, and the series may have further members that aren't given here. A pair of members is compared in the methods that have both. The methods disagree on it if two put it in opposite orders, each by more than any stated margin, and it's otherwise too close to tell if one is within that margin. Signs are counted likewise. A percentage is null where the mean size is within the margin. Agreement between methods doesn't show that they're right.", "quantities": [{"quantity": "the barrier from the lowest earlier minimum on the surface to the saddle, in eV", "methods_and_checks": ["Plane-wave PAW DFT on slabs in the DFT code, with no zero-point terms. A learned potential proposed the structures, r²SCAN+rVV10 converged them, and any other method is a single point on those. This sort of step missed our check against measurements. Against 4 measured apparent activation energies, of silanes with silica's OH and of water with Al–CH₃, with zero-point terms added, r²SCAN+rVV10 was off by 0.27 eV on average (31% of their mean size), and too low in 2. On the same structures the error was 0.26 eV (30%) in HSE06-D3(BJ), 0.28 eV (33%) in rev-vdW-DF2, 0.48 eV (56%) in RPBE. Of 5 differences over 0.3 eV between those cases, r²SCAN+rVV10 had the right sign in 3, and was off by 0.45 eV (55%) on average. One reference was measured in supercritical CO₂, and one is our slope through two measured rates. No barrier of a metal precursor, or on a nitride, was checked. As a rough test of energies, one molecule's ligand exchanges in r²SCAN+rVV10 released this share of a whole cycle's measured heat, which includes the film's condensation: 72% for Al₂O₃. RPBE has no dispersion term, so can put a state that dispersion binds, as it does a large adsorbed molecule, far too high. The methods' agreement is therefore also counted without it."], "members": [{"member": "amorphous InGaZnO₄ with 6.9 OH per nm²", "note": "Its own record lists a doubt. Its step draws two distant sites together, and its energies may be far lower at a closer pair. Its largest rise ends at a product far above its lowest. It lies at whichever site of one amorphous patch its own search chose, so a difference from another member can be that of their sites.", "r²SCAN+rVV10": 0.65, "HSE06-D3(BJ)": 0.78, "rev-vdW-DF2": 0.46, "RPBE": 0.61}, {"member": "amorphous SiO₂ with 4.1 OH per nm²", "note": "Its own record lists a doubt. Its first exchange was kept to paired silanols, and so may be at another site than that exchange's own record has. Its largest rise ends at a product far above its lowest. It lies at whichever site of one amorphous patch its own search chose, so a difference from another member can be that of their sites.", "r²SCAN+rVV10": 0.59, "HSE06-D3(BJ)": 0.69, "rev-vdW-DF2": 0.48, "RPBE": 0.63, "ωB97M-V": 0.75}, {"member": "hydroxylated MgO(111), with 13.1 bridging OH per nm²", "note": "The path rises with no saddle."}, {"member": "hydroxylated α-Al₂O₃(0001), with 15.3 bridging OH per nm²", "r²SCAN+rVV10": 0.87, "HSE06-D3(BJ)": 0.88, "rev-vdW-DF2": 0.74, "RPBE": 0.93, "ωB97M-V": 1.01}], "agreement": {"margin": 0.03, "all methods but RPBE": {"on_each_member's_sign": {"agree": 3, "disagree": 0}, "on_each_pair's_order": {"agree": 2, "disagree": 0, "too_close_to_tell": 1}}, "all methods": {"on_each_member's_sign": {"agree": 3, "disagree": 0}, "on_each_pair's_order": {"agree": 2, "disagree": 0, "too_close_to_tell": 1}}, "HSE06-D3(BJ) against r²SCAN+rVV10": {"on_each_member's_sign": {"agree": 3, "disagree": 0}, "on_each_pair's_order": {"agree": 3, "disagree": 0}, "mean_difference": 0.08, "mean_absolute_difference_as_percent_of_the_mean_size": 11.4, "mean_absolute_difference_in_changes_between_members_as_percent_of_their_mean_size": 42.9}, "rev-vdW-DF2 against r²SCAN+rVV10": {"on_each_member's_sign": {"agree": 3, "disagree": 0}, "on_each_pair's_order": {"agree": 2, "disagree": 0, "too_close_to_tell": 1}, "mean_difference": -0.143, "mean_absolute_difference_as_percent_of_the_mean_size": 20.4, "mean_absolute_difference_in_changes_between_members_as_percent_of_their_mean_size": 28.6}, "ωB97M-V against r²SCAN+rVV10": {"on_each_member's_sign": {"agree": 2, "disagree": 0}, "on_each_pair's_order": {"agree": 1, "disagree": 0}, "mean_difference": 0.15, "mean_absolute_difference_as_percent_of_the_mean_size": 20.5, "mean_absolute_difference_in_changes_between_members_as_percent_of_their_mean_size": 7.1}, "RPBE against r²SCAN+rVV10": {"on_each_member's_sign": {"agree": 3, "disagree": 0}, "on_each_pair's_order": {"agree": 2, "disagree": 0, "too_close_to_tell": 1}, "mean_difference": 0.02, "mean_absolute_difference_as_percent_of_the_mean_size": 6.6, "mean_absolute_difference_in_changes_between_members_as_percent_of_their_mean_size": 35.7}}}, {"quantity": "the largest rise on the whole way from the reactants to the products, any desorption included, in eV", "methods_and_checks": ["Plane-wave PAW DFT on slabs in the DFT code, with no zero-point terms. A learned potential proposed the structures, r²SCAN+rVV10 converged them, and any other method is a single point on those. This sort of step missed our check against measurements. Against 4 measured apparent activation energies, of silanes with silica's OH and of water with Al–CH₃, with zero-point terms added, r²SCAN+rVV10 was off by 0.27 eV on average (31% of their mean size), and too low in 2. On the same structures the error was 0.26 eV (30%) in HSE06-D3(BJ), 0.28 eV (33%) in rev-vdW-DF2, 0.48 eV (56%) in RPBE. Of 5 differences over 0.3 eV between those cases, r²SCAN+rVV10 had the right sign in 3, and was off by 0.45 eV (55%) on average. One reference was measured in supercritical CO₂, and one is our slope through two measured rates. No barrier of a metal precursor, or on a nitride, was checked. As a rough test of energies, one molecule's ligand exchanges in r²SCAN+rVV10 released this share of a whole cycle's measured heat, which includes the film's condensation: 72% for Al₂O₃. RPBE has no dispersion term, so can put a state that dispersion binds, as it does a large adsorbed molecule, far too high. The methods' agreement is therefore also counted without it."], "members": [{"member": "amorphous InGaZnO₄ with 6.9 OH per nm²", "note": "Its own record lists a doubt. Its step draws two distant sites together, and its energies may be far lower at a closer pair. Its largest rise ends at a product far above its lowest. It lies at whichever site of one amorphous patch its own search chose, so a difference from another member can be that of their sites.", "r²SCAN+rVV10": 1.19, "HSE06-D3(BJ)": 1.29, "rev-vdW-DF2": 0.87, "RPBE": 0.66}, {"member": "amorphous SiO₂ with 4.1 OH per nm²", "note": "Its own record lists a doubt. Its first exchange was kept to paired silanols, and so may be at another site than that exchange's own record has. Its largest rise ends at a product far above its lowest. It lies at whichever site of one amorphous patch its own search chose, so a difference from another member can be that of their sites.", "r²SCAN+rVV10": 1.54, "HSE06-D3(BJ)": 1.58, "rev-vdW-DF2": 1.31, "RPBE": 0.68, "ωB97M-V": 1.49}, {"member": "hydroxylated MgO(111), with 13.1 bridging OH per nm²", "note": "No saddle was found.", "r²SCAN+rVV10": 2.71, "HSE06-D3(BJ)": 2.8, "rev-vdW-DF2": 2.37, "RPBE": 1.85, "ωB97M-V": 2.68}, {"member": "hydroxylated α-Al₂O₃(0001), with 15.3 bridging OH per nm²", "r²SCAN+rVV10": 1.69, "HSE06-D3(BJ)": 1.65, "rev-vdW-DF2": 1.45, "RPBE": 0.93, "ωB97M-V": 1.65}], "agreement": {"margin": 0.03, "all methods but RPBE": {"on_each_member's_sign": {"agree": 4, "disagree": 0}, "on_each_pair's_order": {"agree": 6, "disagree": 0}}, "all methods": {"on_each_member's_sign": {"agree": 4, "disagree": 0}, "on_each_pair's_order": {"agree": 5, "disagree": 0, "too_close_to_tell": 1}}, "HSE06-D3(BJ) against r²SCAN+rVV10": {"on_each_member's_sign": {"agree": 4, "disagree": 0}, "on_each_pair's_order": {"agree": 6, "disagree": 0}, "mean_difference": 0.0475, "mean_absolute_difference_as_percent_of_the_mean_size": 3.8, "mean_absolute_difference_in_changes_between_members_as_percent_of_their_mean_size": 10.0}, "rev-vdW-DF2 against r²SCAN+rVV10": {"on_each_member's_sign": {"agree": 4, "disagree": 0}, "on_each_pair's_order": {"agree": 6, "disagree": 0}, "mean_difference": -0.282, "mean_absolute_difference_as_percent_of_the_mean_size": 15.8, "mean_absolute_difference_in_changes_between_members_as_percent_of_their_mean_size": 8.7}, "ωB97M-V against r²SCAN+rVV10": {"on_each_member's_sign": {"agree": 3, "disagree": 0}, "on_each_pair's_order": {"agree": 3, "disagree": 0}, "mean_difference": -0.04, "mean_absolute_difference_as_percent_of_the_mean_size": 2.0, "mean_absolute_difference_in_changes_between_members_as_percent_of_their_mean_size": 1.7}, "RPBE against r²SCAN+rVV10": {"on_each_member's_sign": {"agree": 4, "disagree": 0}, "on_each_pair's_order": {"agree": 5, "disagree": 0, "too_close_to_tell": 1}, "mean_difference": -0.752, "mean_absolute_difference_as_percent_of_the_mean_size": 42.2, "mean_absolute_difference_in_changes_between_members_as_percent_of_their_mean_size": 23.1}}}, {"quantity": "the reaction energy, in eV", "methods_and_checks": ["Plane-wave PAW DFT on slabs in the DFT code, with no zero-point terms. A learned potential proposed the structures, r²SCAN+rVV10 converged them, and any other method is a single point on those. This sort of step missed our check against measurements. Against 4 measured apparent activation energies, of silanes with silica's OH and of water with Al–CH₃, with zero-point terms added, r²SCAN+rVV10 was off by 0.27 eV on average (31% of their mean size), and too low in 2. On the same structures the error was 0.26 eV (30%) in HSE06-D3(BJ), 0.28 eV (33%) in rev-vdW-DF2, 0.48 eV (56%) in RPBE. Of 5 differences over 0.3 eV between those cases, r²SCAN+rVV10 had the right sign in 3, and was off by 0.45 eV (55%) on average. One reference was measured in supercritical CO₂, and one is our slope through two measured rates. No barrier of a metal precursor, or on a nitride, was checked. As a rough test of energies, one molecule's ligand exchanges in r²SCAN+rVV10 released this share of a whole cycle's measured heat, which includes the film's condensation: 72% for Al₂O₃. RPBE has no dispersion term, so can put a state that dispersion binds, as it does a large adsorbed molecule, far too high. The methods' agreement is therefore also counted without it."], "members": [{"member": "amorphous InGaZnO₄ with 6.9 OH per nm²", "note": "Its own record lists a doubt. Its step draws two distant sites together, and its energies may be far lower at a closer pair. Its largest rise ends at a product far above its lowest. It lies at whichever site of one amorphous patch its own search chose, so a difference from another member can be that of their sites.", "r²SCAN+rVV10": 0.65, "HSE06-D3(BJ)": 0.83, "rev-vdW-DF2": 0.25, "RPBE": 0.02}, {"member": "amorphous SiO₂ with 4.1 OH per nm²", "note": "Its own record lists a doubt. Its first exchange was kept to paired silanols, and so may be at another site than that exchange's own record has. Its largest rise ends at a product far above its lowest. It lies at whichever site of one amorphous patch its own search chose, so a difference from another member can be that of their sites.", "r²SCAN+rVV10": 0.82, "HSE06-D3(BJ)": 0.9, "rev-vdW-DF2": 0.66, "RPBE": 0.15, "ωB97M-V": 0.77}, {"member": "hydroxylated MgO(111), with 13.1 bridging OH per nm²", "r²SCAN+rVV10": 2.71, "HSE06-D3(BJ)": 2.8, "rev-vdW-DF2": 2.37, "RPBE": 1.85, "ωB97M-V": 2.68}, {"member": "hydroxylated α-Al₂O₃(0001), with 15.3 bridging OH per nm²", "r²SCAN+rVV10": 1.69, "HSE06-D3(BJ)": 1.65, "rev-vdW-DF2": 1.45, "RPBE": 0.91, "ωB97M-V": 1.65}], "agreement": {"margin": 0.03, "all methods but RPBE": {"on_each_member's_sign": {"agree": 4, "disagree": 0}, "on_each_pair's_order": {"agree": 6, "disagree": 0}}, "all methods": {"on_each_member's_sign": {"agree": 3, "disagree": 0, "too_close_to_tell": 1}, "on_each_pair's_order": {"agree": 6, "disagree": 0}}, "HSE06-D3(BJ) against r²SCAN+rVV10": {"on_each_member's_sign": {"agree": 4, "disagree": 0}, "on_each_pair's_order": {"agree": 6, "disagree": 0}, "mean_difference": 0.0775, "mean_absolute_difference_as_percent_of_the_mean_size": 6.6, "mean_absolute_difference_in_changes_between_members_as_percent_of_their_mean_size": 9.5}, "rev-vdW-DF2 against r²SCAN+rVV10": {"on_each_member's_sign": {"agree": 4, "disagree": 0}, "on_each_pair's_order": {"agree": 6, "disagree": 0}, "mean_difference": -0.285, "mean_absolute_difference_as_percent_of_the_mean_size": 19.4, "mean_absolute_difference_in_changes_between_members_as_percent_of_their_mean_size": 11.6}, "ωB97M-V against r²SCAN+rVV10": {"on_each_member's_sign": {"agree": 3, "disagree": 0}, "on_each_pair's_order": {"agree": 3, "disagree": 0}, "mean_difference": -0.04, "mean_absolute_difference_as_percent_of_the_mean_size": 2.3, "mean_absolute_difference_in_changes_between_members_as_percent_of_their_mean_size": 1.1}, "RPBE against r²SCAN+rVV10": {"on_each_member's_sign": {"agree": 3, "disagree": 0, "too_close_to_tell": 1}, "on_each_pair's_order": {"agree": 6, "disagree": 0}, "mean_difference": -0.735, "mean_absolute_difference_as_percent_of_the_mean_size": 50.1, "mean_absolute_difference_in_changes_between_members_as_percent_of_their_mean_size": 11.3}}}]}